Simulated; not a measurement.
{"formula": "Hf2RhGa2", "space_group": "C2/m", "property": "orbital make-up of the electronic states", "method": {"name": "r²SCAN, with Löwdin's projections of the states", "program": "our DFT code", "known_error": "In our tests on 61 crystals, our DFT code and VASP agreed within 0.05 eV on a centre and 1 point on a share nine times in ten, but another choice of orbitals often changes a share by 10 to 60% of itself, and typically moves a centre by 0.1 eV, or by 0.3 for an early metal's d and 0.7 for a metal's p."}, "notes": ["Our DFT code projects the states on free atoms' orbitals, made orthogonal by Löwdin's method, and our own script averages over energy, so counts and shares are approximate.", "A shell's centre is the mean energy of the middle 80% of its filled states, over all its element's atoms, and its marks are the means around their 10% and 90% points. Its count includes its share of the bonds, so a formally empty shell has one too.", "Energies are from the Fermi level, and states are counted down to −12 eV, or −17 for Hf 5d, Ga 4s and Ga 4p. A shell may have gaps between its marks, so its centre is a mean and needn't be a level. Weight in a distant band can pull a mark far out, and the centre too.", "Densities of states are of both spins, and are converged to about 5%, except beside narrow peaks and in dips. Those at the Fermi level are averaged over about 0.1 eV, so beside a steep edge they take in its tail.", "The rest of the states lies in shells that aren't named, such as most elements' outer s, or in no orbital, as between the atoms. Most metals' empty p shells aren't projected on, so their neighbours' counts and shares take in part of that weight.", "These states are calculated without spin–orbit coupling, which would split Hf 5d."], "structure": {"cell": {"a": 10.095, "b": 3.985, "c": 9.707, "beta": 115.61}, "sites": [["Hf", "4i", 0.0051, 0, 0.1775], ["Hf", "4i", 0.1832, 0, 0.6205], ["Rh", "4i", 0.2863, 0, 0.1686], ["Ga", "4i", 0.3625, 0, 0.9482], ["Ga", "4i", 0.4603, 0, 0.608]], "relaxed_in": "r²SCAN", "starting_structure": "a calculated one from the Alexandria database"}, "values": {"filled_shells": {"Hf 5d": {"electrons_per_atom": 2.9, "centre_eV": -2.26, "lower_mark_eV": -6.0, "upper_mark_eV": -0.4}, "Rh 4d": {"electrons_per_atom": 8.3, "centre_eV": -3.05, "lower_mark_eV": -4.6, "upper_mark_eV": -1.4}, "Ga 4s": {"electrons_per_atom": 1.1, "centre_eV": -7.07, "lower_mark_eV": -9.2, "upper_mark_eV": -2.7}, "Ga 4p": {"electrons_per_atom": 2.4, "centre_eV": -2.97, "lower_mark_eV": -6.6, "upper_mark_eV": -0.7}}, "states_at_the_fermi_level_per_eV_per_atom": 0.47, "mean_states_per_eV_per_atom_in_ranges_from_the_fermi_level": {"−1.5 to 0 eV": 0.65, "−0.3 to 0 eV": 0.5, "0 to 0.3 eV": 0.52, "0 to 1.5 eV": 0.53}, "shares_at_the_fermi_level_percent": {"Hf 5d": 61, "Ga 4p": 18, "Rh 4d": 14, "Ga 4s": 2, "the rest": 5}, "states_at_the_fermi_level_per_eV_per_atom_of_its_element": {"Hf 5d": 0.71, "Rh 4d": 0.34, "Ga 4s": 0.019, "Ga 4p": 0.22}}, "ground_state": {"method": "r²SCAN", "program": "our DFT code", "energy_above_hull_meV_per_atom": 66, "magnetic_order": "none"}, "notes_on_the_results": {"notes": ["Within 1.5 eV of the Fermi level the density of states, per eV and atom and averaged over about 0.1 eV, is highest (0.75) at the lower end of that range. Within 1.5 eV of the Fermi level it is lowest (0.44) at the upper end of that range."]}, "run_times": {"this_property": ["Our DFT code, r²SCAN single point with density of states (10 atoms, 10×10×10 k-mesh, 18×18×18 k-mesh for the density of states): 3.2 min on 16 vCPUs (Intel Xeon)."]}}